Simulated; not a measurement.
{"formula": "SmAg2Si2", "space_group": "I4/mmm", "property": "phonon-limited electrical resistivity", "method": {"name": "Harmonic phonons and their coupling to the electrons by linear response in r²SCAN, without spin–orbit coupling, and then the Boltzmann equation, whose result our own script scales to the converged plasma energy", "program": "our DFT code", "known_error": "In our tests it gave 0.35 to 1.6 times the measured resistivities of 37 compounds, and typically 0.85 times, but no crystal in those tests has 4f moments."}, "notes": ["The mesh of phonons stands for a supercell 12 Å wide. The electrons' smearing of 0.4 eV, with which the phonons were calculated, can hide a weak charge-density wave. For the sums over the Fermi surface, the phonons and their coupling were interpolated onto a much denser mesh.", "The resistivity that is given without an axis is the inverse of the conductivity's mean over directions, the mean free path is a mean too, and the plasma energy a root mean square.", "The 4f moments of Sm, which would scatter the carriers too, are left out.", "In our tests on 20 superconductors, λ in r²SCAN was typically 1.5 times the value inferred from experiment.", "The remaining notes are on the crystal's structure and ground state.", "Sm is calculated as trivalent, with its 4f electrons held in the core, so their moment and levels are left out. Its PAW file is pslibrary's, regenerated with an added f projector that was set by agreement with VASP."], "caution": "Some of these results are doubtful; see the notes after them.", "structure": {"cell": {"a": 4.188, "c": 10.688}, "sites": [["Sm", "2a", 0, 0, 0], ["Ag", "4d", 0, 0.5, 0.25], ["Si", "4e", 0, 0, 0.3923]], "relaxed_in": "r²SCAN", "starting_structure": "a measured one from the Crystallography Open Database"}, "values": {"resistivity_300K_microohm_cm": 12, "resistivity_by_axis_300K_microohm_cm": {"a": 12, "c": 13}, "resistivity_rise_300K_percent_per_K": 0.37, "resistivity_77K_microohm_cm": 1.8, "resistivity_of_8nm_wire_along_best_of_three_axes_300K_microohm_cm": 37, "current_weighted_mean_free_path_300K_nm": 19, "drude_lifetime_300K_fs": 21, "electronic_thermal_conductivity_by_wiedemann_franz_300K_W_per_m_K": 61, "plasma_energy_eV": 4.4, "plasma_energy_by_axis_eV": {"a": 4.5, "c": 4.1}, "root_mean_square_fermi_speed_1e6_m_per_s": 0.85, "states_of_both_spins_at_fermi_level_per_eV_per_atom": 0.19, "electron_phonon_coupling_lambda": 0.2, "transport_electron_phonon_coupling": 0.21, "phonon_energy_below_which_half_of_the_transport_coupling_lies_meV": 14, "phonon_energy_below_which_half_of_the_resistivity_at_77K_lies_meV": 12}, "ground_state": {"method": "r²SCAN", "program": "our DFT code", "energy_above_hull_meV_per_atom": 0, "magnetic_order_without_4f_moments": "none"}, "notes_on_the_results": {"notes": ["In μΩ cm, the resistivity is 1207 times the transport coupling, λ_tr, over the square of the plasma energy in eV, times 0.94 for how fully 300 K excites the phonons, and times 0.99 for the rest: the current favours the states that scatter least, and the bands change within kT of the Fermi level. The rise with temperature and the value at 77 K are by Ziman's formula, which at 77 K lay 10 to 80% above the full Boltzmann equation in our tests.", "The wire is a square one along a, the best of three directions at right angles, whose walls scatter every electron diffusely. Wires in other directions may differ: in our two tests on cubic metals, they gave up to 7% more in NiAl, and about twice as much in ReO₃.", "The mean free path isn't scaled to the converged plasma energy, and its convergence with the mesh for the Fermi surface wasn't checked. With an eighth of the points on the mesh for the Fermi surface, the resistivity comes out within 1%, and the wire's differs by under 1%. The full mesh's density of states is within 3% of the converged one. The phonons' own mesh wasn't refined. At q = (0.5, 0, 0.5) in the reciprocal axes of the cell that is given, where a distortion would double the primitive cell, the phonons are merely interpolated, so an instability there could be missed."]}, "run_times": {"this_property": ["Our DFT code, r²SCAN single point, 2 runs (5 atoms): 5 s (128 k-points) and 10 s (972 k-points) on 4 vCPUs (AMD EPYC).", "Our DFT code, r²SCAN relaxation (5 atoms, 400 k-points, 4 steps): 9 s on 4 vCPUs (AMD EPYC).", "Our DFT code, r²SCAN DFPT electron–phonon coupling with its ground state, Boltzmann resistivity and Eliashberg equations (5 atoms, 432 k-points, 16-point q-mesh, 8,192-point fine k- and q-mesh): 41 min on 16 vCPUs (AMD EPYC).", "Together these used 11 vCPU-hours."]}}